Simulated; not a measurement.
{"formula": "CuCm4O7", "space_group": "C2/m", "property": "relaxed structure and formation energy", "method": {"name": "r²SCAN", "program": "dft", "known_error": "On compounds of Pa to Cm in our tests, with or without rVV10, it missed over 50 measured formation enthalpies by 0.07 to 0.08 eV per atom and 147 volumes by 2.2% on average."}, "notes": ["DFT took every step of the relaxation. No distortion of lower symmetry was looked for, except any that an order of spins or orbitals brings, so the crystal may be unstable against one.", "The values with spin–orbit coupling rest on a further run, with no atom moved and the spins started along c. All the others leave it out. With Pa to Cm we haven't tested the coupling's effect on the formation energy against measurement, and it can differ much between functionals and between programs.", "The hull is built from a list of measured and predicted phases of these elements, in the same method. Most of those were relaxed by a learned potential and then loosely by DFT, which in a few left the potential's cell as it was.", "In our tests the cohesive energies of 22 transition metals missed by 0.4 eV per atom on average, and a compound carries its elements' errors in proportion.", "In our tests the cohesive energies of Th to Cm missed by up to 1 eV per atom.", "The density takes Cm's mass number as 247.", "A label such as Cm1 counts that element's sites, in the structure's order.", "The formation energy is relative to fcc Cu, antiferromagnetic distorted double hcp Cm and O₂ molecules.", "Our list of phases has no other structure of this formula, so none was compared.", "Nearly all the compounds of Cm from which the hull is built are copies of like elements' compounds, so a missing competing phase is likelier than usual.", "r²SCAN binds monovalent Cu in oxides too weakly against divalent Cu and the metal, by about 0.1 eV for each Cu atom in our test against measurement. So it makes Cu₂O unstable against CuO and Cu, though the real one is stable.", "Curium has no stable isotope, so this crystal is radioactive.", "Its gap is called direct or indirect in the zone of the magnetic cell, which is twice as large as the crystal's primitive cell and folds its bands.", "With spin–orbit coupling a gap in r²SCAN is usually too narrow, so it needn't be nearer the real one than the gap without.", "r²SCAN can choose the wrong magnetic order, or give one to a crystal that really has none."], "caution": "Some of these results are doubtful; see the notes after them.", "structure": {"cell": {"a": 12.953, "b": 3.942, "c": 9.064, "beta": 133.26}, "sites": [["Cu", "2a", 0, 0, 0], ["Cm", "4i", 0.2552, 0, 0.8464], ["Cm", "4i", 0.4171, 0, 0.6129], ["O", "2b", 0, 0.5, 0], ["O", "4i", 0.0863, 0, 0.8916], ["O", "4i", 0.2046, 0, 0.5562], ["O", "4i", 0.3665, 0, 0.3041]], "relaxed_in": "r²SCAN", "before_relaxation": {"source": "a guess, made by putting other elements into another crystal's structure, with its cell estimated from like compounds, by learned potentials and a fit to DFT's volumes", "space_group": "C2/m", "cell": {"a": 12.901, "b": 3.957, "c": 9.074, "beta": 133.3}, "sites": [["Cu", "2a", 0, 0, 0], ["Cm", "4i", 0.2547, 0, 0.8457], ["Cm", "4i", 0.4146, 0, 0.6077], ["O", "2b", 0, 0.5, 0], ["O", "4i", 0.0884, 0, 0.894], ["O", "4i", 0.2038, 0, 0.5548], ["O", "4i", 0.3665, 0, 0.3023]]}}, "values": {"formation_energy_eV_per_atom": -3.041, "energy_above_hull_meV_per_atom": 11, "cohesive_energy_eV_per_atom": 6.28, "band_gap_eV": 1.1, "gap_is_direct": false, "least_direct_gap_eV": 1.13, "density_g_per_cm3": 11.47, "volume_Å3_per_atom": 14.04, "magnetic_order": "antiferromagnetic", "kind_of_order_is_decided_in_this_method": true, "net_moment_μB_per_formula_unit": 0.0, "formation_energy_with_spin_orbit_eV_per_atom": -3.02, "band_gap_with_spin_orbit_eV": 0.78, "dimensions_of_bonding": 3, "is_polar": false, "nearest_neighbours_Å": {"Cu–O": 1.93, "Cm–O": 2.23}, "neighbours": {"Cu": "4 O (2 at 1.93 and 2 at 1.97 Å) [CuO₄ square]", "Cm1": "7 O at 2.23 to 2.66 Å", "Cm2": "8 O (5 at 2.33 to 2.43 and 3 at 2.74 to 2.88 Å) [CmO₈ cube]", "O1": "2 Cu at 1.97 Å (180° apart) and 4 Cm (2 at 2.44 and 2 at 2.88 Å)", "O2": "1 Cu at 1.93 Å and 5 Cm (1 at 2.49, 2 at 2.66 and 2 at 2.74 Å)", "O3 and O4": "4 Cm at 2.23 to 2.43 Å"}, "shortest_distances_of_other_pairs_Å": {"Cu–Cm": 3.13, "Cm–Cm": 3.49, "Cu–Cu": 3.94}, "lowest_mixture_of_other_formulas": [{"formula": "CuCm2O4", "space_group": "I4/mmm", "share_of_atoms": 0.583, "formation_energy_eV_per_atom": -2.732, "structure_is_by_analogy": true}, {"formula": "Cm2O3", "space_group": "Ia-3", "share_of_atoms": 0.417, "formation_energy_eV_per_atom": -3.499, "structure_is_by_analogy": true}], "energy_above_that_mixture_meV_per_atom": 11}, "notes_on_the_results": {"notes": ["Through its 4 O, Cu shares edges with 8 Cm, and corners with 2 Cu (Cu–O–Cu 180°) and 2 Cm. Through its 7 O, Cm1 shares a face with 1 Cm, edges with 2 Cu and 9 Cm, and corners with 1 Cu and 3 Cm. Through its 8 O, Cm2 shares a face with 1 Cm, edges with 2 Cu and 10 Cm, and corners with 3 Cm.", "The relaxed crystal is itself among the listed phases, one built by analogy with a form of Sm₄CuO₇.", "Its band edges weren't searched for again with spin–orbit coupling, so its gap with that may be too wide.", "Without a U, the gap in r²SCAN of a compound with moments on an open d shell can be several times too narrow."]}, "run_times": {"relaxation_and_ground_state": ["r²SCAN single point, 12 runs (12 atoms, spin-polarised): from 56 s (72 k-points) to 3.2 min (120 k-points, light settings) on 4 vCPUs (Intel Xeon), summing to 22 min.", "r²SCAN single point, 26 runs (spin-polarised): from 26 s (12 atoms, 160 k-points, light settings) to 3.1 min (12 atoms, 648 k-points) on 16 vCPUs, summing to 26 min.", "r²SCAN relaxation, 3 runs (spin-polarised): from 2.5 min (12 atoms, 288 k-points, 7 steps) to 3.9 min (12 atoms, 288 k-points, 8 steps) on 16 vCPUs (Intel Xeon), summing to 9.5 min.", "r²SCAN single point with band energies, 4 runs (24 atoms, spin-polarised): from 30 s (18 k-points, bands at 14 k-points) to 2.7 min (112 k-points, bands at 116 k-points) on 16 vCPUs (Intel Xeon), summing to 7.0 min.", "r²SCAN+SOC single point with band energies (24 atoms, 18 k-points, bands at 14 k-points): 5.5 min on 16 vCPUs (Intel Xeon).", "Together these used 14 vCPU-hours."]}}